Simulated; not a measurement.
{"formula": "CaAgMgF6", "space_group": "P4_2nm", "property": "relaxed structure and formation energy", "method": {"name": "r²SCAN", "program": "dft", "known_error": "On oxides and halides in our tests, it missed measured formation enthalpies by 0.07 eV per atom and volumes by 1% on average. Its competing phases and elements may have used any of our builds. Put on one zero, their energies agreed within 0.13 meV per atom in nine of ten, but about one magnetic run in fifty ended in another state."}, "notes": ["A learned potential took the relaxation's first steps, and DFT finished it. No distortion of lower symmetry was looked for, except any that an order of spins or orbitals brings, so the crystal may be unstable against one.", "The hull is built from a list of measured and predicted phases of these elements, in the same method. Most of those were relaxed by a learned potential and then loosely by DFT, which in a few left the potential's cell as it was.", "In our tests the cohesive energies of 22 transition metals missed by 0.4 eV per atom on average, and a compound carries its elements' errors in proportion.", "A label such as F1 counts that element's sites, in the structure's order.", "The formation energy is relative to fcc Ag, fcc Ca, hcp Mg and F₂ molecules.", "Our list of phases has no other structure of this formula, so none was compared.", "Its gap is called direct or indirect in the zone of the magnetic cell, which is twice as large as the crystal's primitive cell and folds its bands.", "r²SCAN can choose the wrong magnetic order, or give one to a crystal that really has none."], "caution": "Some of these results are doubtful; see the notes after them.", "values": {"formation_energy_eV_per_atom": -3.057, "energy_above_hull_meV_per_atom": 86, "cohesive_energy_eV_per_atom": 4.38, "band_gap_eV": 0.77, "gap_is_direct": true, "least_direct_gap_eV": 0.77, "density_g_per_cm3": 3.87, "volume_Å3_per_atom": 13.65, "magnetic_order": "antiferromagnetic", "kind_of_order_is_decided_in_this_method": true, "net_moment_μB_per_formula_unit": 0.0, "dimensions_of_bonding": 3, "is_polar": true, "nearest_neighbours_Å": {"Mg–F": 1.95, "Ag–F": 2.11, "Ca–F": 2.18}, "neighbours": {"Ag": "6 F (2 at 2.11, 2 at 2.27 and 2 at 2.31 Å) [AgF₆ octahedron, angles 67 to 105°]", "Ca": "6 F (2 at 2.18, 2 at 2.25 and 2 at 2.32 Å) [CaF₆ octahedron, angles 72 to 102°]", "Mg": "6 F (2 at 1.95, 2 at 1.98 and 2 at 2.09 Å) [MgF₆ octahedron, angles 81 to 99°]", "F1": "1 Mg at 1.98 Å, 1 Ca at 2.18 Å and 1 Ag at 2.31 Å", "F2": "1 Mg at 2.09 Å, 1 Ag at 2.11 Å and 1 Ca at 2.32 Å", "F3": "1 Mg at 1.95 Å, 1 Ca at 2.25 Å and 1 Ag at 2.27 Å"}, "shortest_distances_of_other_pairs_Å": {"Ag–Ca": 3.37, "Ag–Mg": 3.43, "Ca–Mg": 3.48}, "lowest_mixture_of_other_formulas": [{"formula": "CaAgF4", "space_group": "I4/mcm", "share_of_atoms": 0.667, "formation_energy_eV_per_atom": -2.798, "structure_is_by_analogy": true}, {"formula": "MgF2", "space_group": "P4_2/mnm", "share_of_atoms": 0.333, "formation_energy_eV_per_atom": -3.835, "structure_is_from": "the Materials Project"}], "energy_above_that_mixture_meV_per_atom": 86}, "structure": {"cell": {"a": 4.888, "c": 10.283}, "sites": [["Ag", "2a", 0, 0, 0], ["Ca", "2a", 0, 0, 0.3279], ["Mg", "2a", 0, 0, 0.6662], ["F", "4c", 0.185, 0.185, 0.8129], ["F", "4c", 0.1958, 0.1958, 0.5108], ["F", "4c", 0.2173, 0.2173, 0.1653]], "relaxed_in": "r²SCAN", "before_relaxation": {"source": "a calculated one from the Alexandria database", "space_group": "P4_2nm", "cell": {"a": 4.993, "c": 10.339}, "sites": [["Ag", "2a", 0, 0, 0], ["Ca", "2a", 0, 0, 0.3286], ["Mg", "2a", 0, 0, 0.666], ["F", "4c", 0.1855, 0.1855, 0.814], ["F", "4c", 0.1903, 0.1903, 0.5116], ["F", "4c", 0.2167, 0.2167, 0.1663]]}}, "notes_on_the_results": {"notes": ["Through its 6 F, Ag shares edges with 1 Ca and 1 Mg, and corners with 4 Ca and 4 Mg. Through its 6 F, Ca shares edges with 1 Ag and 1 Mg, and corners with 4 Ag and 4 Mg. Through its 6 F, Mg shares edges with 1 Ag and 1 Ca, and corners with 4 Ag and 4 Ca.", "Without a U, the gap in r²SCAN of a compound with moments on an open d shell can be several times too narrow."]}, "run_times": {"relaxation_and_ground_state": ["The learned potential PET-MAD, first guess at the structure, which DFT may not use (18 atoms): 11 s on 4 vCPUs (AMD EPYC).", "r²SCAN single point, 5 runs (18 atoms): from 13 s (75 k-points, light settings) to 27 s (75 k-points, spin-polarised, light settings) on 4 vCPUs (AMD EPYC), summing to 1.7 min.", "r²SCAN single point, 9 runs (spin-polarised): from 9 s (36 atoms, 32 k-points, light settings) to 46 s (36 atoms, 96 k-points) on 16 vCPUs (AMD EPYC), summing to 3.0 min.", "r²SCAN relaxation (18 atoms, 72 k-points, spin-polarised, 7 steps): 18 s on 16 vCPUs (AMD EPYC).", "r²SCAN single point with band energies, 2 runs (36 atoms, 96 k-points, spin-polarised): 53 s (bands at 15 k-points) and 3.0 min (bands at 121 k-points) on 16 vCPUs (AMD EPYC).", "Together these used 2.0 vCPU-hours."]}}